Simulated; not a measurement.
{"material": "amorphous SiO₂/largely crystalline HfO₂ with an oxide layer of 75% B and 25% Sm", "family": "dipole layers between amorphous silica and largely crystalline hafnia", "design": {"dopant": "Sm", "codopant": "B", "share": 75}, "added_cations_1e14_per_cm2": {"B": 5.44, "Sm": 1.81}, "method": "Learned potentials made this structure. NEP89 quenched the two films, and PET-MAD relaxed them, and then, with every mass set to 25 u, melted the middle of the stack at 5000 K, held it at 3200 K for 4.5 ps, cooled it to 1400 K in 9 ps and then to 100 K, and relaxed it. r²SCAN in our DFT code at 500 eV (PAW, Γ point, dipole correction) then relaxed it for up to 12 steps, towards 0.12 eV/Å. Atoms tagged 0 stayed where the potentials put them, and those tagged 2 moved as one body. The undoped stacks' and crystalline oxides' values were calculated beforehand in our DFT code, with the same PAW files. A threshold shift is the vacuum step of a blank, which is the same stack with a layer of HfO₂, less this stack's. The learned potential is poor for open 4f shells, so it melted Y in place of Sm, and only the DFT relaxation tells the two apart. There Sm is trivalent, with its 4f electrons held in the core, so their levels are left out of the gap.", "check_against_measurements": "This method missed its check: for six elements, differences between mean shifts were 0.32 V off, where 0.25 was allowed and predicting no change gives 0.44. That supports a large change's direction, and not its size. The other quantities are unchecked. No measured shift was compared for B. No measured shift was compared for Sm.", "limits": "There is no silicon channel, gate metal or fixed charge, and the layer was put at the interface by hand. The potentials have no explicit long-range electrostatics. PET-MAD's energies favour large dipoles more than r²SCAN's do, so it probably exaggerates differences between layers. The slab's free faces can set its gap. The melt's height is fixed by an assumed volume for each oxide, which the added thickness mostly repeats.", "note": "This is one small glass. Its step scatters from glass to glass by 0.6 to 1.2 V, depending on the layer, so only the mean of many is a prediction. A state's shares are as our DFT code divides it among the atoms, and another division would give other shares.", "caution": "Some of these results are doubtful; see the notes after them.", "zero_of_the_shifts": "The blank only adds HfO₂ to HfO₂, which should shift nothing, yet its vacuum step lies 0.26 ± 0.05 V from that of the stack with no layer, for an unknown cause. So the zero of these shifts is unsure by about that much, and those from the blank were mostly more negative than the measured ones. This layer's mean shift is negative from the blank and positive from the stack with no layer, so the calculation doesn't show which way it moves a threshold.", "threshold_shift_of_all_cells_V": {"mean": -0.208, "standard_error": 0.078, "cells": 127, "mean_from_the_stack_with_no_layer": 0.052}, "r2SCAN": {"vacuum_step_hafnia_less_silica_eV": 0.053, "slab_gap_eV": 3.253, "highest_filled_state_shares": {"Si": 0.0, "O": 0.94, "Hf": 0.06, "B": 0.0, "Sm": 0.0}, "lowest_empty_state_shares": {"Si": 0.44, "O": 0.52, "Hf": 0.0, "B": 0.04, "Sm": 0.0}, "threshold_shift_V": -1.832, "largest_force_left_eV_per_angstrom": 0.073, "dopants": {"B": {"effective_coordination_number": 2.96, "oxygen_bond_angstrom": 1.368, "share_of_its_oxygens_on_Si": 0.38, "share_of_its_oxygens_on_Hf": 0.44}, "Sm": {"effective_coordination_number": 5.5, "oxygen_bond_angstrom": 2.34, "share_of_its_oxygens_on_Si": 0.42, "share_of_its_oxygens_on_Hf": 0.75}}, "Si_O_Si_bridges": 41, "oxygens_on_one_Si": 13, "O_O_bonds": 0}, "structure_from_the_learned_potentials": {"cell_angstrom": [10.5, 10.5, 29.0], "elements": "Si O O Si O O O O O O O O O O Si O O O O Si O Si O Si O O O Si O O Si O Si Si O O O O O Si O O Si Si Si Si Si O O O O O O Si Si O O O Si Si Si Si O O O O O O Si Si O O O O O Hf O O Hf Hf O O O Hf Hf O Hf O Hf O O Hf O O O O O O O O O O Hf Hf O Hf O Hf Hf Hf O O Hf O O O O O O O O Hf O O O O O O Hf O O Hf O Hf Hf O Hf O Hf Hf Hf O O O O O O O B O O B Sm B B O B O O Sm B O O O", "tags": "01100000110010110111111101010010011001101110101111100110110000110000011012222112121222122211122222122121112111112111221112112121122211112221212211111111111111111111", "positions_angstrom": [[5.218, 5.362, 8.073], [7.348, 6.634, 13.803], [7.977, 3.814, 9.384], [4.324, 3.213, 6.184], [1.137, 1.319, 6.0], [6.629, 0.207, 6.202], [0.399, 10.289, 8.154], [4.559, 6.758, 7.514], [2.446, 3.794, 10.068], [10.445, 10.469, 11.694], [2.836, 3.386, 5.542], [2.194, 7.564, 6.73], [0.788, 8.717, 10.3], [7.838, 1.337, 8.32], [1.136, 3.368, 9.301], [8.308, 6.449, 9.684], [4.456, 1.588, 6.313], [8.833, 9.061, 9.537], [1.22, 6.963, 14.621], [4.502, 2.377, 15.914], [5.301, 5.3, 9.713], [4.888, 9.463, 9.399], [4.853, 10.261, 10.831], [6.237, 3.018, 13.329], [0.028, 6.51, 5.581], [6.191, 8.404, 9.42], [10.154, 7.907, 7.735], [6.517, 7.629, 12.817], [5.563, 3.87, 5.308], [4.366, 4.037, 7.606], [10.028, 1.18, 10.811], [4.326, 9.26, 6.361], [7.028, 4.199, 6.01], [9.01, 5.058, 9.135], [1.917, 1.375, 14.002], [3.38, 8.829, 8.726], [7.637, 2.713, 6.218], [0.456, 9.534, 15.192], [3.842, 2.101, 11.503], [1.472, 2.885, 6.278], [3.711, 4.799, 11.937], [5.498, 6.692, 11.928], [1.392, 8.506, 14.332], [0.607, 7.782, 6.412], [2.938, 3.438, 11.556], [0.201, 0.11, 6.533], [7.69, 7.981, 10.057], [6.09, 4.068, 12.065], [7.592, 3.508, 14.039], [5.107, 2.963, 14.509], [0.549, 1.946, 16.401], [1.792, 2.91, 7.87], [9.182, 0.542, 6.221], [5.182, 5.229, 11.371], [7.553, 2.275, 9.601], [9.522, 5.233, 7.631], [6.056, 2.057, 10.083], [0.571, 1.939, 9.942], [10.381, 8.952, 8.967], [7.81, 1.194, 6.718], [5.103, 0.162, 6.754], [3.623, 8.076, 7.3], [10.461, 4.446, 9.685], [8.541, 1.654, 10.798], [5.194, 0.178, 8.362], [0.514, 9.245, 5.697], [6.644, 5.122, 7.305], [0.252, 3.848, 5.805], [9.777, 5.136, 6.044], [5.225, 1.305, 11.279], [1.623, 3.155, 12.427], [8.309, 4.967, 5.322], [6.94, 1.542, 19.353], [5.43, 8.413, 21.867], [5.432, 5.694, 21.683], [1.934, 6.949, 23.265], [1.933, 5.695, 21.683], [9.251, 2.167, 18.724], [8.991, 6.006, 19.554], [5.428, 1.693, 23.256], [7.18, 9.608, 20.012], [3.679, 0.4, 23.621], [3.174, 3.275, 16.29], [7.18, 9.531, 22.153], [0.181, 4.286, 22.171], [1.928, 3.168, 21.874], [1.871, 0.379, 15.764], [7.177, 2.841, 23.69], [8.927, 1.693, 23.259], [8.93, 3.172, 21.878], [8.91, 9.737, 17.962], [3.56, 3.348, 18.384], [3.978, 1.525, 19.164], [7.179, 8.095, 23.687], [1.924, 0.445, 21.67], [8.934, 5.7, 21.689], [8.927, 0.446, 21.67], [1.932, 8.415, 21.867], [2.834, 9.14, 14.849], [0.178, 2.84, 23.692], [5.429, 0.442, 21.669], [5.91, 9.797, 17.603], [3.68, 4.283, 22.163], [2.159, 0.471, 19.517], [0.192, 4.628, 20.01], [5.336, 6.031, 19.63], [3.682, 8.097, 23.686], [1.921, 6.164, 19.585], [7.389, 3.179, 18.258], [0.197, 3.512, 18.188], [1.688, 2.337, 18.957], [5.747, 8.738, 13.648], [5.431, 6.947, 23.266], [0.206, 7.292, 19.881], [4.17, 6.626, 15.942], [3.69, 9.72, 20.039], [7.177, 0.399, 23.626], [3.684, 5.652, 23.638], [8.914, 4.599, 18.181], [9.155, 7.258, 17.893], [0.268, 4.247, 16.232], [3.681, 9.532, 22.149], [6.966, 4.45, 19.884], [0.217, 3.018, 14.234], [7.181, 5.652, 23.643], [1.613, 7.22, 17.709], [8.931, 8.418, 21.875], [0.207, 10.007, 19.922], [8.747, 0.432, 19.542], [5.431, 3.168, 21.872], [0.188, 5.653, 23.646], [1.927, 1.693, 23.258], [4.015, 0.804, 15.863], [5.439, 0.136, 19.367], [7.342, 8.274, 17.921], [7.2, 7.023, 19.578], [0.182, 9.534, 22.151], [0.176, 0.399, 23.626], [8.933, 6.95, 23.271], [0.207, 8.554, 18.241], [7.18, 4.286, 22.168], [5.418, 7.296, 17.847], [3.678, 2.841, 23.687], [0.185, 8.096, 23.685], [6.138, 1.524, 12.613], [5.409, 2.675, 17.279], [1.688, 10.121, 17.742], [1.986, 4.728, 18.138], [1.282, 2.46, 13.573], [7.882, 3.043, 16.317], [7.512, 5.29, 15.737], [0.301, 3.031, 15.601], [4.918, 8.926, 15.595], [7.347, 6.539, 15.17], [0.691, 9.242, 11.582], [7.579, 8.15, 11.654], [4.786, 6.333, 17.102], [7.113, 7.65, 15.958], [3.646, 7.012, 19.882], [2.066, 5.706, 16.075], [7.689, 3.956, 15.357], [1.214, 8.718, 12.671], [4.754, 5.129, 17.797], [3.814, 4.422, 20.069]]}, "structure_after_r2SCAN": {"cell_angstrom": [10.5, 10.5, 29.0], "elements": "Si O O Si O O O O O O O O O O Si O O O O Si O Si O Si O O O Si O O Si O Si Si O O O O O Si O O Si Si Si Si Si O O O O O O Si Si O O O Si Si Si Si O O O O O O Si Si O O O O O Hf O O Hf Hf O O O Hf Hf O Hf O Hf O O Hf O O O O O O O O O O Hf Hf O Hf O Hf Hf Hf O O Hf O O O O O O O O Hf O O O O O O Hf O O Hf O Hf Hf O Hf O Hf Hf Hf O O O O O O O B O O B Sm B B O B O O Sm B O O O", "tags": "01100000110010110111111101010010011001101110101111100110110000110000011012222112121222122211122222122121112111112111221112112121122211112221212211111111111111111111", "positions_angstrom": [[5.218, 5.362, 8.073], [7.455, 6.596, 13.714], [8.007, 3.817, 9.368], [4.324, 3.213, 6.184], [1.137, 1.319, 6.0], [6.629, 0.207, 6.202], [0.399, 10.289, 8.154], [4.559, 6.758, 7.514], [2.502, 3.879, 10.028], [10.537, 10.445, 11.591], [2.836, 3.386, 5.542], [2.194, 7.564, 6.73], [0.812, 8.647, 10.243], [7.838, 1.337, 8.32], [1.178, 3.412, 9.309], [8.32, 6.457, 9.65], [4.456, 1.588, 6.313], [8.83, 9.078, 9.487], [1.218, 6.94, 14.471], [4.577, 2.32, 15.772], [5.328, 5.312, 9.691], [4.89, 9.462, 9.397], [4.852, 10.272, 10.813], [6.336, 3.015, 13.238], [0.028, 6.51, 5.581], [6.198, 8.411, 9.407], [10.154, 7.907, 7.735], [6.636, 7.627, 12.763], [5.563, 3.87, 5.308], [4.366, 4.037, 7.606], [10.096, 1.209, 10.808], [4.326, 9.26, 6.361], [7.028, 4.199, 6.01], [9.034, 5.065, 9.143], [2.017, 1.358, 13.868], [3.38, 8.829, 8.726], [7.637, 2.713, 6.218], [0.5, 9.544, 15.006], [3.886, 2.142, 11.427], [1.472, 2.885, 6.278], [3.794, 4.83, 11.923], [5.601, 6.708, 11.87], [1.438, 8.476, 14.208], [0.607, 7.782, 6.412], [3.005, 3.49, 11.508], [0.201, 0.11, 6.533], [7.708, 7.99, 10.016], [6.176, 4.068, 11.98], [7.707, 3.493, 13.909], [5.202, 2.964, 14.401], [0.591, 1.852, 16.251], [1.792, 2.91, 7.87], [9.182, 0.542, 6.221], [5.259, 5.247, 11.346], [7.591, 2.279, 9.602], [9.522, 5.233, 7.631], [6.084, 2.055, 10.039], [0.645, 1.987, 9.969], [10.381, 8.952, 8.967], [7.81, 1.194, 6.718], [5.103, 0.162, 6.754], [3.623, 8.076, 7.3], [10.493, 4.478, 9.682], [8.606, 1.667, 10.776], [5.194, 0.178, 8.362], [0.514, 9.245, 5.697], [6.644, 5.122, 7.305], [0.252, 3.848, 5.805], [9.777, 5.136, 6.044], [5.25, 1.314, 11.236], [1.697, 3.21, 12.378], [8.309, 4.967, 5.322], [7.026, 1.402, 19.234], [5.502, 8.212, 21.717], [5.504, 5.492, 21.532], [2.006, 6.747, 23.114], [2.005, 5.493, 21.532], [9.323, 2.028, 18.576], [9.083, 5.873, 19.433], [5.5, 1.492, 23.106], [7.267, 9.441, 19.854], [3.751, 0.198, 23.47], [3.23, 3.188, 16.129], [7.252, 9.329, 22.002], [0.253, 4.084, 22.02], [2.0, 2.967, 21.724], [1.93, 0.328, 15.638], [7.249, 2.639, 23.54], [8.999, 1.492, 23.108], [9.002, 2.97, 21.727], [8.996, 9.622, 17.826], [3.604, 3.22, 18.241], [4.043, 1.382, 18.984], [7.252, 7.893, 23.536], [1.996, 0.243, 21.519], [9.006, 5.498, 21.538], [8.999, 0.245, 21.519], [2.004, 8.214, 21.716], [2.874, 9.081, 14.745], [0.25, 2.638, 23.541], [5.501, 0.241, 21.518], [6.015, 9.715, 17.516], [3.752, 4.082, 22.012], [2.236, 0.336, 19.375], [0.265, 4.471, 19.87], [5.408, 5.874, 19.493], [3.754, 7.895, 23.535], [1.993, 6.017, 19.464], [7.464, 3.039, 18.13], [0.255, 3.381, 18.043], [1.76, 2.198, 18.8], [5.891, 8.775, 13.541], [5.503, 6.745, 23.115], [0.285, 7.15, 19.766], [4.304, 6.558, 15.776], [3.758, 9.576, 19.884], [7.249, 0.197, 23.475], [3.756, 5.45, 23.487], [8.98, 4.476, 18.06], [9.228, 7.144, 17.788], [0.281, 4.141, 16.082], [3.753, 9.33, 21.998], [6.999, 4.271, 19.73], [0.205, 2.899, 14.085], [7.253, 5.45, 23.492], [1.701, 7.115, 17.599], [9.003, 8.216, 21.724], [0.288, 9.853, 19.777], [8.822, 0.3, 19.406], [5.503, 2.966, 21.721], [0.26, 5.451, 23.496], [1.999, 1.492, 23.107], [4.093, 0.752, 15.706], [5.506, 0.023, 19.273], [7.426, 8.167, 17.864], [7.279, 6.853, 19.468], [0.254, 9.332, 22.0], [0.248, 0.197, 23.476], [9.005, 6.748, 23.121], [0.28, 8.433, 18.13], [7.252, 4.084, 22.018], [5.509, 7.191, 17.725], [3.75, 2.639, 23.536], [0.257, 7.894, 23.534], [6.207, 1.522, 12.533], [5.481, 2.598, 17.136], [1.753, 10.011, 17.587], [2.029, 4.598, 18.002], [1.34, 2.426, 13.468], [7.972, 2.954, 16.17], [7.593, 5.225, 15.64], [0.305, 2.93, 15.454], [5.013, 8.894, 15.538], [7.448, 6.481, 15.083], [0.77, 9.22, 11.504], [7.682, 8.159, 11.606], [4.871, 6.246, 16.956], [7.229, 7.583, 15.87], [3.723, 6.847, 19.771], [2.159, 5.607, 15.901], [7.789, 3.903, 15.246], [1.35, 8.702, 12.553], [4.764, 5.042, 17.637], [3.894, 4.25, 19.916]]}, "notes_on_the_results": {"known_limit": "Where our DFT code holds a lanthanide's 4f shell in the core, it uses pslibrary's PAW files with an added f projector. That projector was set by agreement with VASP, so a repeat in VASP isn't wholly independent. "}, "run_times": ["melt and quench of 2 cells with the learned potential PET-MAD, 64 runs (164 atoms): 2,184 to 7,458 s each on 4 vCPUs (AMD EPYC, Intel Xeon).", "r²SCAN relaxation in our DFT code, 128 runs (164 atoms): 127 to 865 s each on 16 vCPUs (AMD EPYC, Intel Xeon).", "HSE06 single point in our DFT code, 4 runs (164 atoms): 640 to 742 s each on 16 vCPUs (AMD EPYC, Intel Xeon)."]}